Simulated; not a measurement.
{"material": "amorphous SiO₂/largely crystalline HfO₂ with an oxide layer of 75% Ce and 25% Gd", "family": "dipole layers between amorphous silica and largely crystalline hafnia", "design": {"dopant": "Ce", "codopant": "Gd", "share": 25}, "added_cations_1e14_per_cm2": {"Ce": 5.44, "Gd": 1.81}, "method": "Learned potentials made this structure. NEP89 quenched the two films, and PET-MAD relaxed them, and then, with every mass set to 25 u, melted the middle of the stack at 5000 K, held it at 3200 K for 4.5 ps, cooled it to 1400 K in 9 ps and then to 100 K, and relaxed it. r²SCAN in VASP at 420 eV (PAW, Γ point, dipole correction) then relaxed it for up to 12 steps, towards 0.12 eV/Å. Atoms tagged 0 stayed where the potentials put them, and those tagged 2 moved as one body. A threshold shift is the vacuum step of a blank, which is the same stack with a layer of HfO₂, less this stack's. The learned potential is poor for open 4f shells, so it melted Y in place of Gd, and only the DFT relaxation tells the two apart. There Gd is trivalent, with its 4f electrons held in the core, so their levels are left out of the gap. Our DFT code has no PAW file of Eu, Gd or Yb with 4f in the core, so VASP calculated these cells. The undoped ones are our DFT code's.", "check_against_measurements": "This method missed its check: for six elements, differences between mean shifts were 0.32 V off, where 0.25 was allowed and predicting no change gives 0.44. That supports a large change's direction, and not its size. The other quantities are unchecked. No measured shift was compared for Ce. Measured with Gd alone, in other stacks: about −0.35 V from a cap of unknown dose, though +0.11 V without the gate's silicon overlayer (Caraveo-Frescas et al., Applied Physics Letters, 2012).", "limits": "There is no silicon channel, gate metal or fixed charge, and the layer was put at the interface by hand. The potentials have no explicit long-range electrostatics. PET-MAD's energies favour large dipoles more than r²SCAN's do, so it probably exaggerates differences between layers. The slab's free faces can set its gap. The melt's height is fixed by an assumed volume for each oxide, which the added thickness mostly repeats.", "note": "This is one small glass. Its step scatters from glass to glass by 0.6 to 1.2 V, depending on the layer, so only the mean of many is a prediction. A state's shares are of its weight inside VASP's PAW spheres, and another division would give other shares.", "zero_of_the_shifts": "The blank only adds HfO₂ to HfO₂, which should shift nothing, yet its vacuum step lies 0.26 ± 0.05 V from that of the stack with no layer, for an unknown cause. So the zero of these shifts is unsure by about that much, and those from the blank were mostly more negative than the measured ones.", "threshold_shift_of_all_cells_V": {"mean": -0.508, "standard_error": 0.065, "cells": 121, "mean_from_the_stack_with_no_layer": -0.233}, "r2SCAN": {"vacuum_step_hafnia_less_silica_eV": -1.752, "slab_gap_eV": 1.551, "highest_filled_state_shares": {"O": 0.88, "Si": 0.0, "Hf": 0.02, "Gd": 0.0, "Ce": 0.09}, "lowest_empty_state_shares": {"O": 0.01, "Si": 0.0, "Hf": 0.0, "Gd": 0.0, "Ce": 0.99}, "threshold_shift_V": 0.725, "largest_force_left_eV_per_angstrom": 1.738, "dopants": {"Ce": {"effective_coordination_number": 5.13, "oxygen_bond_angstrom": 2.238, "share_of_its_oxygens_on_Si": 0.48, "share_of_its_oxygens_on_Hf": 0.41}, "Gd": {"effective_coordination_number": 5.25, "oxygen_bond_angstrom": 2.26, "share_of_its_oxygens_on_Si": 0.33, "share_of_its_oxygens_on_Hf": 0.42}}, "Si_O_Si_bridges": 40, "oxygens_on_one_Si": 16, "O_O_bonds": 0}, "structure_from_the_learned_potentials": {"cell_angstrom": [10.5, 10.5, 29.0], "elements": "O Si O Si O O O O O O Si O Si O O O O Si O Si O O O Si O O Si O O O O Si Si Si O O Si O Si O O O O O O O Si Si Si O Si O Si Si O Si O O O O Si O Si Si O O O O O O Si O O Hf O O O O O O O Hf O O Hf O O Hf Hf Hf Hf O O O O O Hf O O O O O Hf O Hf Hf Hf O Hf O Hf Hf O O O Hf O Hf Hf O O O O Hf O O O O O O Hf O O Hf O O Hf O O Hf Hf O O O O O O Gd O O O O O Gd Ce O O O Ce Ce O Ce O O Ce O Ce", "tags": "10001100010110110101101110011001111100011100111000100111100001000000010011211212221112221112221121211221212112211211211221221222211222112112221111111111111111111111111", "positions_angstrom": [[1.193, 3.732, 9.411], [8.499, 0.38, 6.226], [6.005, 5.307, 7.818], [9.253, 5.872, 6.761], [7.778, 2.42, 11.551], [7.189, 3.629, 9.365], [2.183, 1.842, 8.007], [8.112, 10.235, 7.669], [0.698, 2.908, 6.086], [4.269, 0.088, 10.33], [9.8, 2.844, 6.933], [2.946, 7.423, 13.365], [1.015, 2.153, 9.088], [5.594, 0.103, 7.199], [4.472, 1.84, 14.73], [8.946, 0.118, 11.118], [1.512, 9.627, 7.675], [5.45, 9.561, 10.723], [10.091, 1.973, 8.27], [9.28, 6.736, 9.638], [4.744, 4.226, 9.963], [7.318, 10.379, 5.214], [6.882, 1.02, 9.508], [5.144, 4.407, 11.569], [6.485, 10.358, 11.773], [7.854, 5.862, 5.928], [1.434, 7.113, 5.912], [1.144, 1.286, 10.446], [2.614, 8.407, 9.652], [1.994, 0.681, 5.646], [9.397, 4.352, 7.299], [9.277, 7.074, 16.564], [9.481, 9.137, 11.564], [3.721, 2.231, 13.352], [8.824, 8.447, 15.803], [8.213, 5.755, 10.287], [5.011, 2.874, 6.011], [5.503, 6.865, 5.71], [4.252, 7.87, 5.718], [9.595, 3.843, 10.977], [8.76, 8.406, 12.818], [2.462, 3.164, 13.806], [9.069, 6.907, 8.024], [4.816, 9.271, 5.002], [9.373, 8.242, 10.236], [4.698, 8.35, 11.523], [7.907, 4.092, 10.769], [2.5, 8.381, 8.067], [2.096, 2.129, 6.402], [8.59, 2.023, 6.203], [4.466, 7.288, 12.797], [5.71, 4.23, 5.43], [5.738, 3.947, 8.694], [0.471, 4.634, 10.537], [0.257, 6.116, 9.983], [7.553, 0.961, 10.992], [3.016, 2.856, 18.198], [1.685, 7.072, 7.531], [0.053, 6.23, 5.793], [9.991, 10.393, 5.92], [1.025, 9.971, 6.145], [4.409, 5.702, 12.277], [6.66, 10.376, 8.381], [6.28, 5.552, 6.217], [3.852, 8.416, 7.185], [5.303, 1.534, 5.129], [3.381, 3.003, 5.977], [5.571, 2.79, 7.555], [1.128, 8.597, 5.317], [4.636, 3.061, 12.319], [5.718, 0.02, 5.576], [2.946, 6.941, 5.226], [0.946, 0.121, 20.356], [10.052, 4.104, 15.894], [6.237, 9.295, 22.178], [7.967, 0.314, 20.367], [4.345, 0.167, 20.274], [6.235, 4.049, 22.179], [2.836, 5.43, 18.44], [7.988, 3.722, 23.99], [7.987, 8.974, 23.991], [4.485, 5.163, 22.472], [2.942, 0.967, 12.653], [4.46, 5.462, 20.426], [9.728, 1.358, 19.894], [9.736, 9.297, 22.174], [0.994, 1.28, 23.937], [7.986, 10.412, 22.464], [1.271, 4.098, 18.519], [2.77, 1.585, 19.928], [7.757, 4.438, 18.191], [9.739, 1.322, 21.983], [4.488, 1.28, 23.937], [2.734, 4.05, 22.18], [8.21, 2.728, 19.464], [8.056, 6.387, 17.348], [4.488, 10.41, 22.465], [4.57, 2.727, 20.235], [0.984, 3.72, 23.998], [1.715, 4.944, 15.756], [0.931, 2.651, 19.868], [6.236, 6.573, 21.988], [2.736, 7.826, 23.569], [8.004, 5.432, 20.214], [2.736, 2.574, 23.564], [0.975, 9.337, 18.517], [9.737, 2.576, 23.565], [9.744, 0.065, 18.349], [4.484, 4.213, 18.853], [0.982, 8.974, 23.992], [0.986, 5.161, 22.472], [9.748, 6.602, 19.737], [6.046, 3.032, 18.102], [2.739, 1.327, 21.977], [8.092, 7.959, 19.766], [2.736, 6.895, 19.884], [4.482, 3.72, 23.993], [6.248, 6.948, 19.834], [4.371, 9.53, 18.56], [9.74, 4.045, 22.178], [7.979, 1.284, 23.935], [0.985, 5.38, 20.281], [0.992, 6.533, 23.941], [0.985, 10.413, 22.464], [8.213, 3.592, 16.432], [2.741, 6.576, 21.985], [2.735, 9.301, 22.182], [9.736, 6.572, 21.988], [7.988, 6.532, 23.943], [2.434, 0.322, 18.424], [6.409, 1.716, 19.882], [6.235, 1.323, 21.979], [4.488, 8.97, 23.991], [6.237, 7.824, 23.569], [4.486, 7.973, 20.127], [0.645, 2.802, 16.988], [9.737, 7.829, 23.567], [5.992, 5.515, 18.416], [10.3, 3.754, 13.985], [6.234, 2.575, 23.562], [7.988, 5.162, 22.47], [4.487, 6.53, 23.947], [6.711, 4.617, 11.801], [6.16, 0.419, 18.429], [1.12, 9.82, 16.42], [1.36, 4.564, 11.885], [9.993, 6.128, 15.494], [10.414, 9.566, 14.518], [0.814, 1.054, 14.434], [10.155, 7.697, 17.854], [2.757, 8.283, 18.315], [6.221, 9.11, 9.357], [9.922, 4.916, 18.225], [5.852, 1.493, 16.398], [1.898, 5.383, 13.874], [5.983, 8.307, 18.192], [0.478, 9.448, 12.206], [0.881, 7.9, 20.025], [2.433, 9.954, 11.105], [7.181, 9.289, 14.098], [5.655, 7.695, 13.814], [0.499, 2.232, 12.73], [8.635, 0.197, 14.072], [4.172, 0.118, 16.737], [2.268, 1.155, 16.26], [6.943, 10.22, 16.087], [7.827, 9.366, 17.982]]}, "structure_after_r2SCAN": {"cell_angstrom": [10.5, 10.5, 29.0], "elements": "O Si O Si O O O O O O Si O Si O O O O Si O Si O O O Si O O Si O O O O Si Si Si O O Si O Si O O O O O O O Si Si Si O Si O Si Si O Si O O O O Si O Si Si O O O O O O Si O O Hf O O O O O O O Hf O O Hf O O Hf Hf Hf Hf O O O O O Hf O O O O O Hf O Hf Hf Hf O Hf O Hf Hf O O O Hf O Hf Hf O O O O Hf O O O O O O Hf O O Hf O O Hf O O Hf Hf O O O O O O Gd O O O O O Gd Ce O O O Ce Ce O Ce O O Ce O Ce", "tags": "10001100010110110101101110011001111100011100111000100111100001000000010011211212221112221112221121211221212112211211211221221222211222112112221111111111111111111111111", "positions_angstrom": [[1.154, 3.732, 9.532], [8.499, 0.38, 6.226], [6.005, 5.307, 7.818], [9.253, 5.872, 6.761], [7.865, 2.342, 11.621], [7.194, 3.647, 9.389], [2.183, 1.842, 8.007], [8.112, 10.235, 7.669], [0.698, 2.908, 6.086], [4.228, 0.222, 10.147], [9.8, 2.844, 6.933], [2.923, 7.073, 13.499], [1.005, 2.172, 9.097], [5.594, 0.103, 7.199], [4.666, 2.256, 14.52], [8.897, 0.134, 10.971], [1.512, 9.627, 7.675], [5.306, 9.663, 10.679], [10.091, 1.973, 8.27], [9.25, 6.766, 9.613], [4.709, 4.248, 9.89], [7.318, 10.379, 5.214], [6.856, 1.086, 9.452], [5.051, 4.614, 11.454], [6.396, 10.442, 11.709], [7.854, 5.862, 5.928], [1.434, 7.113, 5.912], [1.005, 1.326, 10.478], [2.603, 8.508, 9.661], [1.994, 0.681, 5.646], [9.397, 4.352, 7.299], [9.005, 7.077, 16.256], [9.451, 9.153, 11.441], [3.605, 2.446, 13.307], [8.555, 8.472, 15.511], [8.099, 5.887, 10.317], [5.011, 2.874, 6.011], [5.503, 6.865, 5.71], [4.252, 7.87, 5.718], [9.491, 3.941, 11.021], [8.653, 8.479, 12.686], [2.295, 3.113, 14.076], [9.069, 6.907, 8.024], [4.816, 9.271, 5.002], [9.326, 8.287, 10.12], [4.448, 8.673, 11.675], [7.856, 4.26, 10.734], [2.5, 8.381, 8.067], [2.096, 2.129, 6.402], [8.59, 2.023, 6.203], [4.354, 7.377, 12.78], [5.71, 4.23, 5.43], [5.738, 3.947, 8.694], [0.449, 4.655, 10.644], [0.181, 6.1, 10.008], [7.482, 0.956, 10.923], [2.669, 3.014, 17.9], [1.685, 7.072, 7.531], [0.053, 6.23, 5.793], [9.991, 10.393, 5.92], [1.025, 9.971, 6.145], [4.662, 6.123, 11.808], [6.66, 10.376, 8.381], [6.28, 5.552, 6.217], [3.852, 8.416, 7.185], [5.303, 1.534, 5.129], [3.381, 3.003, 5.977], [5.571, 2.79, 7.555], [1.128, 8.597, 5.317], [4.183, 3.569, 12.278], [5.718, 0.02, 5.576], [2.946, 6.941, 5.226], [0.63, 0.274, 20.043], [9.597, 4.021, 15.833], [5.911, 9.449, 21.846], [7.635, 0.429, 20.046], [4.108, 0.346, 19.927], [5.909, 4.203, 21.848], [2.543, 5.591, 18.184], [7.662, 3.876, 23.659], [7.661, 9.128, 23.66], [4.159, 5.317, 22.141], [3.214, 1.028, 12.642], [4.146, 5.653, 20.127], [9.411, 1.507, 19.57], [9.41, 9.451, 21.843], [0.668, 1.434, 23.606], [7.66, 10.566, 22.133], [0.97, 4.255, 18.137], [2.408, 1.754, 19.621], [7.399, 4.553, 18.017], [9.413, 1.476, 21.652], [4.162, 1.434, 23.606], [2.407, 4.204, 21.848], [7.872, 2.828, 19.206], [7.745, 6.352, 16.938], [4.161, 10.564, 22.134], [4.181, 2.89, 19.973], [0.658, 3.874, 23.666], [1.195, 4.696, 16.054], [0.602, 2.784, 19.529], [5.91, 6.727, 21.657], [2.41, 7.98, 23.238], [7.709, 5.541, 19.911], [2.41, 2.728, 23.233], [0.694, 9.496, 18.246], [9.41, 2.73, 23.234], [9.416, 0.149, 18.081], [4.144, 4.354, 18.611], [0.656, 9.128, 23.66], [0.66, 5.315, 22.141], [9.454, 6.736, 19.471], [5.708, 3.188, 17.955], [2.413, 1.481, 21.646], [7.756, 8.036, 19.454], [2.423, 7.064, 19.572], [4.156, 3.874, 23.662], [5.866, 7.115, 19.54], [4.059, 9.73, 18.201], [9.413, 4.2, 21.847], [7.653, 1.438, 23.604], [0.642, 5.52, 19.928], [0.666, 6.687, 23.61], [0.659, 10.567, 22.133], [7.72, 3.48, 16.257], [2.415, 6.73, 21.654], [2.409, 9.455, 21.851], [9.41, 6.726, 21.656], [7.662, 6.686, 23.612], [2.182, 0.44, 18.163], [6.033, 1.807, 19.594], [5.908, 1.477, 21.648], [4.161, 9.124, 23.66], [5.911, 7.978, 23.238], [4.158, 8.154, 19.806], [0.126, 2.597, 16.816], [9.41, 7.983, 23.236], [5.664, 5.664, 18.164], [9.93, 3.605, 13.95], [5.908, 2.729, 23.231], [7.662, 5.316, 22.139], [4.16, 6.684, 23.616], [6.63, 4.49, 11.802], [5.89, 0.55, 18.082], [0.869, 9.938, 16.229], [1.24, 4.683, 12.028], [9.831, 6.124, 15.241], [10.353, 9.499, 14.352], [0.772, 0.964, 14.057], [9.83, 7.732, 17.571], [2.456, 8.436, 18.016], [6.197, 9.141, 9.404], [9.537, 4.875, 17.913], [5.95, 1.857, 16.138], [1.625, 5.18, 14.027], [5.663, 8.464, 17.878], [0.42, 9.465, 12.083], [0.561, 8.043, 19.725], [2.405, 10.164, 11.079], [7.054, 9.437, 13.89], [5.55, 7.869, 13.768], [-0.562, 1.88, 12.667], [8.763, 0.474, 13.686], [3.879, 0.328, 16.393], [2.022, 1.369, 15.99], [6.839, 10.406, 15.725], [7.541, 9.488, 17.746]]}, "run_times": ["melt and quench of 2 cells with the learned potential PET-MAD, 64 runs (167 atoms): 2,707 to 6,148 s each on 4 vCPUs (AMD EPYC, Intel Xeon).", "r²SCAN relaxation in VASP, 127 runs (167 atoms): 1,610 to 22,745 s each on 16 vCPUs (AMD EPYC, Intel Xeon).", "HSE06 single point in VASP, 4 runs (167 atoms): 1,684 to 2,945 s each on 16 vCPUs (AMD EPYC, Intel Xeon).", "r²SCAN relaxation in VASP, with no result as it passed its time limit: 24,004 s on 16 vCPUs (Intel Xeon)."]}